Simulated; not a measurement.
{"formula": "Cs3Au2Br11", "space_group": "P2_1/c", "property": "surface energy and band edges", "of": {"face": "(0 1 0)", "termination": "Br, with half a plane of Br at 0.18 Å, Br at 1.21 Å, Cs at 1.76 Å, Br at 2.19 Å, Br at 2.32 Å, Au at 2.41 Å, half a plane of Br at 2.68 Å and Cs at 3.28 Å beneath it as cut"}, "method": {"name": "r²SCAN+rVV10 on a slab, with HSE06 for the band edges that are marked so", "program": "dft", "known_error": "In our tests on ten faces, ionisation energies were on average 0.4 eV off in HSE06 and 0.8 in r²SCAN, and up to 1.1 and 1.7 too low (MgO), and seven faces' affinities 0.3 and 0.4 eV off on average, and up to 0.9 and 1.2; the surface energy is untested."}, "notes": ["The band edges are the crystal's own, and leave out the face's states in the gap.", "The cut isn't flat, but goes round some atoms.", "The cut breaks 15.8 Cs–Br (3.59 to 4.16 Å) bonds per nm², besides 2.9 Au–Br (3.42 to 3.43 Å) contacts, for the two new faces together.", "The slab is bare and stoichiometric. A learned potential (PET-OMat) chose its cut and starting positions, from which r²SCAN+rVV10 relaxed it, with its middle held. A reconstruction may have been missed.", "The values leave out spin–orbit coupling.", "The remaining notes are on the crystal's structure and ground state.", "In our tests on compounds of Rh, Ir, Pd, Pt or Au with oxygen or a halogen, the gap in r²SCAN+rVV10 was typically 30 to 50% narrower than HSE06's, which may itself be too wide."], "caution": "Some of these results are doubtful; see the notes after them.", "structure": {"cell": {"a": 7.619, "b": 15.899, "c": 18.333, "beta": 93.95}, "sites": [["Cs", "4e", 0.2381, 0.0186, 0.4024], ["Cs", "4e", 0.2557, 0.1335, 0.9257], ["Cs", "4e", 0.2544, 0.7292, 0.3267], ["Au", "4e", 0.2443, 0.5027, 0.6706], ["Au", "4e", 0.2619, 0.688, 0.0682], ["Br", "4e", 0.0131, 0.5637, 0.7405], ["Br", "4e", 0.018, 0.0665, 0.0899], ["Br", "4e", 0.0241, 0.7025, 0.1505], ["Br", "4e", 0.069, 0.1712, 0.5677], ["Br", "4e", 0.2381, 0.2364, 0.6812], ["Br", "4e", 0.2559, 0.6601, 0.5436], ["Br", "4e", 0.262, 0.5365, 0.0926], ["Br", "4e", 0.4016, 0.1941, 0.2924], ["Br", "4e", 0.471, 0.5744, 0.7492], ["Br", "4e", 0.4741, 0.0571, 0.0982], ["Br", "4e", 0.5002, 0.6715, 0.9858]], "relaxed_in": "r²SCAN+rVV10", "starting_structure": "a measured one from the Crystallography Open Database", "slab": {"atoms": 128, "thickness_A": 31.8, "surface_cell": {"a": 7.62, "b": 18.33, "gamma": 86.0}}}, "values": {"surface_energy_J_per_m2": 0.25, "ionisation_energy_eV": 7.6, "electron_affinity_eV": 6.16, "ionisation_energy_hse06_eV": 8.1, "electron_affinity_hse06_eV": 5.91, "gap_at_face_eV": 0.71, "filled_surface_states_above_valence_top_eV": 0.73, "tensile_surface_stress_averaged_over_directions_N_per_m": 0.1, "outer_atoms_move_out_from_slab_middle_A": {"Br": -0.11}}, "ground_state": {"method": "r²SCAN+rVV10", "program": "dft", "energy_above_hull_meV_per_atom": 0, "magnetic_order": "none"}, "notes_on_the_results": {"notes": ["Relaxing moves Cs atoms by up to 1.5 Å, so the values are of a face that has rearranged, and may no longer end as it was cut.", "Another cut of this face gives 0.3 J/m²."]}, "run_times": {"this_property": ["The learned potential PET-OMat, first guess at the structure, which DFT may not use (64 atoms): 11 s on 4 vCPUs (Intel Xeon).", "The learned potential PET-OMat, screening and relaxations of candidate slabs, 4 runs: from 4.0 min (at most 128 atoms, 1 face) to 13 min (at most 128 atoms, 12 faces) on 16 vCPUs, summing to 33 min.", "r²SCAN+rVV10 relaxation in a fixed cell, 11 runs (cell with vacuum): from 2.4 min (64 atoms, 3 k-points, 11 steps) to 17 min (192 atoms, 5 k-points, 7 steps) on 16 vCPUs (Intel Xeon), summing to 83 min.", "r²SCAN+rVV10 single point, 16 runs: from 32 s (64 atoms, 2 k-points, cell with vacuum) to 14 min (128 atoms, 16 k-points, cell with vacuum) on 16 vCPUs (Intel Xeon), summing to 58 min.", "r²SCAN+rVV10 single point (192 atoms, 16 k-points, cell with vacuum): 10 min on 32 vCPUs (Intel Xeon).", "r²SCAN+rVV10 single point with band energies, 6 runs: from 33 s (64 atoms, 4 k-points, bands at 1 k-point) to 16 min (192 atoms, 4 k-points, bands at 11 k-points, cell with vacuum) on 16 vCPUs (Intel Xeon), summing to 50 min.", "r²SCAN+rVV10 single point with band energies (192 atoms, 16 k-points, bands at 11 k-points, cell with vacuum): 20 min on 32 vCPUs (Intel Xeon).", "HSE06 single point with band energies (64 atoms, 4 k-points, bands at 1 k-point): 92 s on 32 vCPUs (Intel Xeon).", "HSE06 single point, 3 runs (64 atoms, cell with vacuum): from 3.9 min (2 k-points) to 7.1 min (3 k-points) on 16 vCPUs (Intel Xeon), summing to 16 min.", "Together these used 81 vCPU-hours.", "These runs were for 5 cuts of its faces together."]}}